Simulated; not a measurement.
{"formula": "CoSn4Bi", "space_group": "C2/c", "property": "Mössbauer parameters", "of": {"nucleus": "119Sn"}, "method": {"name": "r²SCAN", "program": "dft", "known_error": "In our tests its isomer shifts missed 27 measured ones by 0.12 mm/s on average, and its splittings were typically a quarter off, and too large for tin(II)."}, "notes": ["The parameters are for atoms at rest. Velocities are for the γ ray of 23.87 keV. The splitting has the sign of eQVzz, for the excited level's tabulated quadrupole moment Q of −132 mb (Stone, IAEA, INDC(NDS)-0833, 2021). A site's number counts its element's sites in the structure's order.", "The hyperfine field rests on the calculated magnetic order, leaves out its orbital and dipolar parts, and isn't given as a value. At Sb in Pd₂MnSb it was 15% too large (Phys. Rev. C 13, OSTI 7362589).", "The isomer shift is against CaSnO₃ or SnO₂, from the density at the nucleus by a straight line that is fitted to the measured shifts of 27 sites. How well it ranks similar crystals hasn't been tested.", "Spin–orbit coupling is left out, which can move the gradients at and beside Sn and Bi. In our tests it moved some heavy elements' by next to nothing, and Bi's in Bi₂Se₃ by over half.", "The gradients are those of the magnetic state, whose order, uneven filling of the orbitals or slight distortion can give a site a gradient or an asymmetry that the structure's symmetry forbids.", "Where the asymmetry is near 1, the signs and Vzz's axis say little.", "The remaining notes are on the crystal's structure and ground state.", "r²SCAN puts the magnetic metals Cr, Fe and Co too low in energy beside many of their compounds, so one that has been made can seem unstable, most of all where that element is among its competing phases. r²SCAN puts grey tin, the reference for Sn, about 0.1 eV per atom too far below white tin, the metal (against the real difference in Mehl et al., arXiv:2010.07168). So a metal's formation energy can be about 0.1 eV too high for each Sn atom, as our fit to measured intermetallics also finds, with a wide scatter. That changes its energy above the hull only where elemental Sn is a competing phase.", "r²SCAN can give a metal moments that are too large, or that the real one lacks, and can choose the wrong order."], "caution": "The crystal's structure or ground state is in some doubt; see the notes after the results.", "structure": {"cell": {"a": 9.156, "b": 13.796, "c": 5.522, "beta": 115.75}, "sites": [["Co", "4e", 0, 0.0097, 0.25], ["Sn", "8f", 0.1102, 0.1555, 0.592], ["Sn", "8f", 0.2432, 0.439, 0.8271], ["Bi", "4e", 0, 0.3578, 0.25]], "relaxed_in": "r²SCAN", "starting_structure": "a calculated one from the Alexandria database"}, "values": {"sites": {"Sn1": {"isomer_shift_mm_per_s": 2.59, "quadrupole_splitting_mm_per_s": 1.41, "Vzz_1e21_V_per_m2": -16.0, "asymmetry": 0.63, "Vzz_axis": "at 20° to its shortest bond (to Co)", "contact_hyperfine_field_T": null}, "Sn2": {"isomer_shift_mm_per_s": 2.59, "quadrupole_splitting_mm_per_s": 1.69, "Vzz_1e21_V_per_m2": -18.3, "asymmetry": 0.85, "Vzz_axis": "at 35° to its shortest bond (to Co)", "contact_hyperfine_field_T": null}}, "mean_isomer_shift_mm_per_s": 2.59}, "ground_state": {"method": "r²SCAN", "program": "dft", "energy_above_hull_meV_per_atom": 197, "magnetic_order": "ferromagnetic", "kind_of_order_is_decided_in_this_method": false}, "notes_on_the_results": {"notes": ["At Sn1 the calculation gives a contact hyperfine field of +4.5 T, counted as positive along the crystal's net spin moment.", "At Sn2 the calculation gives a contact hyperfine field of +5.6 T, counted as positive along the crystal's net spin moment.", "By Löwdin's projections, Sn1's valence shell holds 1.64 s and 2.43 p electrons, of which the p orbital along the axis of Vzz holds 0.94 electrons, and the two across it 0.75 each on average; Sn2's valence shell holds 1.64 s and 2.42 p electrons, of which the p orbital along the axis of Vzz holds 0.95 electrons, and the two across it 0.73 each on average. These counts move charge from anions to cations, so they compare only between sites with like neighbours, and to about 0.03 electron. In our tests such counts followed large changes of a gradient, but not always those of about 10%. In a few test crystals an s electron was worth about +3.6 mm/s of shift, and a p electron −0.4.", "The remaining notes are on the crystal's structure and ground state.", "The magnetic order is undecided, since the lowest states are too close to rank with confidence."]}, "run_times": {"this_property": ["r²SCAN single point with electric field gradients, 2 runs (12 atoms, spin-polarised): 72 s (288 k-points) and 4.3 min (648 k-points) on 16 vCPUs.", "r²SCAN single point (12 atoms, 324 k-points, spin-polarised): 2.7 min on 16 vCPUs (Intel Xeon).", "Together these used 2.2 vCPU-hours."]}}